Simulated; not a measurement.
{"formula": "KPaVO5", "space_group": "C2/c", "property": "magnetic ground state among collinear orders", "method": {"name": "r²SCAN", "program": "dft", "known_error": "On insulators without a U in our tests, it told rightly whether a magnet has a net moment or is an antiferromagnet in 124 of 135, missed measured ordered moments by 0.4 μB on average, and gave an order to 9 of 22 that really have none. Its competing phases and elements may have used any of our builds. Put on one zero, their energies agreed within 0.13 meV per atom in nine of ten, but about one magnetic run in fifty ended in another state."}, "notes": ["The moments are spins alone, and a site's is that within a sphere whose radius is about 0.4 of its atom's shortest bond.", "The values with spin–orbit coupling rest on a further run, with no atom moved and the spins started along c. All the others leave it out.", "Few compounds of Pa have been made, so a missing competing phase is likelier than usual."], "caution": "Some of these results are doubtful; see the notes after them.", "structure": {"cell": {"a": 7.339, "b": 9.846, "c": 8.004, "beta": 114.22}, "sites": [["K", "4e", 0, 0.3338, 0.25], ["Pa", "4a", 0, 0, 0], ["V", "4e", 0, 0.6843, 0.25], ["O", "4e", 0, 0.0704, 0.25], ["O", "8f", 0.0846, 0.2055, 0.6177], ["O", "8f", 0.1858, 0.4291, 0.8971]], "relaxed_in": "r²SCAN", "starting_structure": "a calculated one from the Alexandria database"}, "values": {"magnetic_order": "ferromagnetic", "kind_of_order_is_decided_in_this_method": true, "net_moment_μB_per_formula_unit": 1.0, "magnetisation_T": 0.088, "site_moments_μB": {"Pa": 0.08, "V": 0.68}, "with_spin_orbit": {"sizes_of_spin_moments_μB": {"V": 0.68}, "net_spin_moment_μB_per_formula_unit": 0.99}, "without_it_on_the_same_k_points": {"sizes_of_spin_moments_μB": {"V": 0.68}, "net_spin_moment_μB_per_formula_unit": 1.0}, "list_of_orders": [{"order": "parallel spins", "energy_meV_per_magnetic_atom": 0}, {"order": "spins opposed in half of the V–V pairs at 4.37 Å and half at 5.40 Å", "energy_meV_per_magnetic_atom": 1.4}, {"order": "spins opposed in all of the V–V pairs at 4.37 Å and all at 5.40 Å", "energy_meV_per_magnetic_atom": 2.7}, {"order": "spins opposed in half of the V–V pairs at 4.37 Å and all at 5.40 Å", "energy_meV_per_magnetic_atom": 3.7}]}, "ground_state": {"method": "r²SCAN", "program": "dft", "energy_above_hull_meV_per_atom": 69}, "notes_on_the_results": {"notes": ["By their coarse meshes of k-points, the list's energies can be several meV off.", "This is the lowest state found from 12 collinear starts. The list's distances and energies, per V, are from rougher runs with fewer k-points, on the structure relaxed from parallel spins. With the full k-points, and relaxed only where that promised a gain, the best other state lies 1.4 meV per V higher. The list leaves out further states, from +4.2 up.", "Without a U, the gap in r²SCAN of a compound with moments on an open d shell can be several times too narrow."]}}